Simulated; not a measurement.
{"formula": "VS2Br2", "space_group": "P-1", "property": "Bader charges", "method": {"name": "r²SCAN+rVV10, with Bader's analysis of the density", "program": "our DFT code", "known_error": "In our tests on over 100 crystals, our DFT code's and VASP's mean charges of an element differed by 0.01 e in the median, and by about 0.3 e at most, in perchlorates, where our DFT code's match a calculation with all the electrons."}, "notes": ["A Bader charge is not an oxidation state: in a salt it's usually smaller, and in an alloy it also counts how the atoms share the space.", "Our own script averages the atoms' charges, and gives any maximum of the density on a bond between two like atoms of a non-metal or metalloid to those atoms.", "The remaining notes are on the crystal's structure and ground state.", "Without a U, the gap in r²SCAN+rVV10 of a compound with moments on an open d shell can be several times too narrow.", "r²SCAN+rVV10 can choose the wrong magnetic order, or give one to a crystal that really has none."], "structure": {"cell": {"a": 6.498, "b": 6.508, "c": 7.081, "alpha": 88.58, "beta": 112.66, "gamma": 120.31}, "sites": [["V", "2i", 0.1347, 0.3681, 0.0013], ["S", "2i", 0.1455, 0.5602, 0.297], ["S", "2i", 0.2012, 0.7363, 0.883], ["Br", "2i", 0.2397, 0.0829, 0.2343], ["Br", "2i", 0.3453, 0.3282, 0.7662]], "relaxed_in": "r²SCAN+rVV10", "starting_structure": "a calculated one, made by putting other elements into a structure from the Materials Project or the Crystallography Open Database and relaxing it with the learned potential PET-OMat"}, "values": {"mean_charges_e": {"V": 1.56, "S": -0.27, "Br": -0.5}, "mean_basin_volumes_Å3": {"V": 9.2, "S": 22.8, "Br": 30.8}}, "ground_state": {"method": "r²SCAN+rVV10", "program": "our DFT code", "energy_above_hull_meV_per_atom": 26, "magnetic_order": "antiferromagnetic"}, "run_times": {"this_property": ["Our DFT code, r²SCAN+rVV10 single point with Bader charges (10 atoms, 180 k-points, spin-polarised): 71 s on 16 vCPUs (Intel Xeon)."]}}